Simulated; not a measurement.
{"formula": "C20H20N2NiO10", "space_group": "P-1", "property": "magnetic ground state among collinear orders", "method": {"name": "r²SCAN+rVV10", "program": "dft", "known_error": "On insulators without a U in our tests, it told rightly whether a magnet has a net moment or is an antiferromagnet in 124 of 135, missed measured ordered moments by 0.4 μB on average, and gave an order to 9 of 22 that really have none. Its competing phases and elements may have used any of our builds. Put on one zero, their energies agreed within 0.13 meV per atom in nine of ten, but about one magnetic run in fifty ended in another state."}, "notes": ["The moments are spins alone, and a site's is that within a sphere whose radius is about 0.4 of its atom's shortest bond.", "A label such as O1 counts that element's sites, in the structure's order.", "Without a U, the gap in r²SCAN+rVV10 of a compound with moments on an open d shell can be several times too narrow."], "caution": "Some of these results are doubtful; see the notes after them.", "values": {"magnetic_order": "ferromagnetic", "kind_of_order_is_decided_in_this_method": false, "net_moment_μB_per_formula_unit": 2.0, "magnetisation_T": 0.049, "site_moments_μB": {"Ni": 1.67, "O1": 0.03}}, "structure": {"cell": {"a": 7.017, "b": 8.394, "c": 9.081, "alpha": 108.56, "beta": 109.68, "gamma": 91.56}, "sites": [["N", "2i", 0.2154, 0.4936, 0.3347], ["H", "2i", 0.0728, 0.2765, 0.9461], ["H", "2i", 0.1525, 0.9021, 0.4556], ["H", "2i", 0.2094, 0.3976, 0.2291], ["H", "2i", 0.2551, 0.1686, 0.9608], ["H", "2i", 0.2354, 0.8477, 0.1784], ["H", "2i", 0.3081, 0.2033, 0.3725], ["H", "2i", 0.3149, 0.653, 0.8867], ["H", "2i", 0.3975, 0.9662, 0.1566], ["H", "2i", 0.3964, 0.1479, 0.637], ["H", "2i", 0.3974, 0.3708, 0.8928], ["Ni", "1a", 0, 0, 0], ["C", "2i", 0.1764, 0.6462, 0.3191], ["C", "2i", 0.1849, 0.7803, 0.4674], ["C", "2i", 0.2182, 0.8915, 0.7654], ["C", "2i", 0.227, 0.7535, 0.6148], ["C", "2i", 0.265, 0.4614, 0.4809], ["C", "2i", 0.269, 0.5913, 0.6266], ["C", "2i", 0.3119, 0.3016, 0.4851], ["C", "2i", 0.3166, 0.5554, 0.7752], ["C", "2i", 0.3594, 0.2712, 0.6327], ["C", "2i", 0.3609, 0.3974, 0.7781], ["O", "2i", 0.0717, 0.8605, 0.807], ["O", "2i", 0.1376, 0.6627, 0.1793], ["O", "2i", 0.1632, 0.2219, 0.0186], ["O", "2i", 0.2622, 0.958, 0.1659], ["O", "2i", 0.3497, 0.0236, 0.8358]], "relaxed_in": "r²SCAN+rVV10", "starting_structure": "a measured one from the Crystallography Open Database"}, "ground_state": {"method": "r²SCAN+rVV10", "program": "dft", "energy_above_hull_meV_per_atom": 135}, "notes_on_the_results": {"notes": ["The magnetic order is undecided, since the lowest states are too close to rank with confidence. One of them has opposed spins and no net moment, and the values are for another. The spins lie 7.0 Å or more apart and hardly couple, so they would be paramagnetic at all but the lowest temperatures.", "This is the lowest state found from nine collinear starts. With the full k-points, and relaxed only where that promised a gain, the best other state, in which the share of Ni–Ni pairs that are opposed is none at 7.02 Å, all at 8.39 Å and none at 9.08 Å, lies within 0.1 meV per Ni of it.", "Removing the spin costs 2.0 eV with no atom moved, so that wasn't relaxed."]}}